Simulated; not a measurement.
{"formula": "CsNa(BF4)2", "space_group": "R-3", "property": "effective masses", "method": {"name": "r²SCAN without spin–orbit coupling or phonons, as the bare bands' conductivity masses, averaged over each edge's carriers at 300 K", "program": "The DFT code and BoltzTraP2 26.3.1", "known_error": "We have no test on bands as narrow as its holes', whose masses depend strongly on the functional, and whose real carriers often hop as small polarons, while in our tests the electrons' masses of 12 semiconductors were 8% off HSE06's."}, "notes": ["A carrier's mass is the harmonic mean over directions.", "The distance to the next band is the least at one k-point, among the states within 0.1 eV of the edge.", "Values are capped at 50 mₑ. A heavier mass is only rough, and the interpolation's noise can make it far too light.", "Coordinates of k are in the reciprocal axes of the conventional cell.", "The remaining notes are on the crystal's structure and ground state.", "The gap of a halide in r²SCAN is typically 25 to 35% too narrow, by our tests."], "values": {"electron_mass_mₑ": 0.6, "electron_masses_by_direction_mₑ": {"in the ab plane": 0.61, "along c": 0.58}, "electron_density_of_states_mass_mₑ": 0.59, "effective_density_of_conduction_states_at_300_K_per_cm3": 1.1e+19, "conduction_bottom_at": "Γ", "distance_to_the_next_conduction_band_eV": 1.93, "hole_mass_mₑ": 24, "hole_masses_by_direction_mₑ": {"in the ab plane": 17, "along c": "over 50"}, "hole_density_of_states_mass_mₑ": 28, "effective_density_of_valence_states_at_300_K_per_cm3": 3.7e+21, "valence_top_at": "zone-boundary point k = (0, 0, 1.5)", "distance_to_the_next_valence_band_eV": 0.0}, "structure": {"cell": {"a": 5.218, "c": 23.284}, "sites": [["Cs", "3a", 0, 0, 0], ["Na", "3b", 0, 0, 0.5], ["B", "6c", 0, 0, 0.2425], ["F", "6c", 0, 0, 0.3031], ["F", "18f", 0.0317, 0.2686, 0.2234]], "relaxed_in": "r²SCAN", "starting_structure": "a calculated one, made by putting other elements into a structure from the Materials Project or the Crystallography Open Database and relaxing it with the learned potential PET-OMat"}, "ground_state": {"method": "r²SCAN", "program": "dft", "energy_above_hull_meV_per_atom": 5, "magnetic_order": "none"}, "notes_on_the_results": {"notes": ["The valence band comes within 0.02 eV of its top at Γ too.", "Holes, whose edge lies at the zone-boundary point k = (0, 0, 1.5): 17.4 mₑ in the ab plane and 93 along c, with a harmonic mean of 23.9. Their band comes within 0.02 eV of that edge at Γ, where the gap counts as direct. Their density-of-states mass, with all bands and valleys, is 27.7 mₑ. Two bands meet at the edge, to within 5 meV."]}, "run_times": {"this_property": ["r²SCAN single point with band energies, 3 runs (12 atoms, 49 k-points): from 7 s (bands at 1 k-point) to 11 s (bands at 87 k-points) on 4 vCPUs (AMD EPYC), summing to 26 s.", "r²SCAN single point with band energies, 3 runs (12 atoms, 49 k-points): from 7 s (bands at 100 k-points) to 21 s (bands at 320 k-points) on 16 vCPUs, summing to 36 s.", "BoltzTraP2, band interpolation and Boltzmann transport (12 atoms, 7 bands, 215 irreducible k-points): 6 s on 4 vCPUs (Intel Xeon).", "Together these used 12 vCPU-minutes."]}}